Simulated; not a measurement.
{"formula": "Cu2MnIn", "space_group": "Fm-3m", "property": "relaxed structure and ground state", "method": {"name": "BLYP", "program": "dft", "in_general": "The crystal is relaxed with density functional theory in a plane-wave PAW code, using BLYP, a GGA functional, with spin. DFT starts from a learned potential's guess (PET-MAD or PET-OMat) where that lies near the starting structure, and from the starting structure too where the guess goes far. A few collinear magnetic orders are tried wherever a moment survives, and the relaxation keeps the starting symmetry unless such an order lowers it. All this is at 0 K, for perfectly ordered crystals, without zero-point energy, spin–orbit coupling, a Hubbard U or long-range dispersion forces."}, "values": {"volume_Å3_per_atom": 15.83, "density_g_per_cm3": 7.79, "formation_energy_eV_per_atom": 0.135, "band_gap_eV": 0.0, "magnetic_order": "ferromagnetic", "net_spin_moment_μB_per_formula_unit": 3.74, "largest_atomic_spin_moment_μB": 3.68}, "structure": {"cell": {"a": 6.326}, "sites": [["Cu", "8c", 0.25, 0.25, 0.25], ["Mn", "4a", 0, 0, 0], ["In", "4b", 0.5, 0.5, 0.5]], "relaxed_in": "BLYP", "starting_structure": "a measured one from the Crystallography Open Database", "before_relaxation": {"space_group": "Fm-3m", "cell": {"a": 6.187}, "sites": [["Cu", "8c", 0.25, 0.25, 0.25], ["Mn", "4a", 0, 0, 0], ["In", "4b", 0.5, 0.5, 0.5]]}}, "measured": ["Measured at an unlisted temperature: a = 6.187 Å (Physica Status Solidi, Sectio A: Applied Research 3, 959, 1970; COD 1524976). The relaxed volume is 6.9% larger."], "notes_on_the_results": {"notes": ["Relaxed Cu₂MnIn: space group Fm-3m, 4 atoms in the primitive cell, 15.83 Å³ per atom, 7.79 g/cm³", "Neighbours: Cu has 4 Mn at 2.74 Å, 4 In at 2.74 Å and 6 Cu at 3.16 Å. Mn has 8 Cu at 2.74 Å and 6 In at 3.16 Å. In has 8 Cu at 2.74 Å and 6 Mn at 3.16 Å.", "Formation energy: 0.135 eV per atom, from fcc Cu (space group Fm-3m), α-Mn (space group I-43m, taken as ferrimagnetic, unlike the real metal) and tetragonal In (space group I4/mmm).", "Magnetism: ferromagnetic, with a net moment of 3.74 μB per formula unit (μ₀M = 0.689 T). The moments within atomic spheres, whose radii are about 0.4 of each atom's shortest bond and so grow with it, are Mn 3.68, In −0.04 μB.", "This is the lowest state found from five collinear starts. On the structure relaxed from parallel spins, rougher runs with fewer k-points give the states these energies in meV per Mn, by the share of Mn–Mn pairs that are opposed: parallel, 0; 1/4 at 4.47 Å and half at 6.33 Å, +32; 2/3 at 4.47 Å and none at 6.33 Å, +77; half at 4.47 Å and all at 6.33 Å, +138. With each relaxed and with the full k-points, the best other state of short period lies 48 meV per Mn higher. An order that turns over less often, as with two layers up and two down, or unevenly, as with one spin in four, lies closer to parallel spins, at +25 meV per Mn with the full k-points, but isn't counted as the best other state. The list leaves out further states, from +147 up.", "Band gap (BLYP): none, so it is a metal. The density of states at the Fermi level, averaged over about 0.1 eV, is 0.39 per eV per atom. Its spin polarisation is 16%, in favour of the minority spin."]}, "run_times": {"this_calculation": ["BLYP single point, 7 runs (spin-polarised): from 5 s (4 atoms, 6×6×6 k-mesh) to 16 s (16 atoms, 128 k-points, light settings) on 4 vCPUs (AMD EPYC), summing to 66 s.", "BLYP single point (16 atoms, 432 k-points, spin-polarised): 18 s on 16 vCPUs (Intel Xeon).", "BLYP relaxation, 3 runs (spin-polarised): from 8 s (4 atoms, 9×9×9 k-mesh, 5 steps) to 14 s (8 atoms, 294 k-points, 5 steps) on 4 vCPUs (AMD EPYC), summing to 36 s.", "BLYP relaxation (8 atoms, 720 k-points, spin-polarised, 5 steps): 15 s on 16 vCPUs (Intel Xeon).", "BLYP single point with band energies (4 atoms, 15×15×15 k-mesh, bands at 132 k-points, spin-polarised): 8 s on 4 vCPUs (AMD EPYC).", "Together these used 16 vCPU-minutes."]}}